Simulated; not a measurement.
{"formula": "PtGaAl", "space_group": "F-43m", "property": "Bader charges", "method": {"name": "r²SCAN, with Bader's analysis of the density", "program": "our DFT code", "known_error": "In our tests on over 100 crystals, our DFT code's and VASP's mean charges of an element differed by 0.01 e in the median, and by about 0.3 e at most, in perchlorates, where our DFT code's match a calculation with all the electrons."}, "notes": ["A Bader charge is not an oxidation state: in a salt it's usually smaller, and in an alloy it also counts how the atoms share the space.", "Our own script averages the atoms' charges, and gives any maximum of the density on a bond between two like atoms of a non-metal or metalloid to those atoms.", "Electrons between the atoms, as in an electride, count as an atom's unless the density has a maximum there.", "The values leave out spin–orbit coupling."], "values": {"mean_charges_e": {"Pt": -2.58, "Ga": 0.58, "Al": 2.0}, "mean_basin_volumes_Å3": {"Pt": 30.3, "Ga": 14.5, "Al": 6.9}}, "structure": {"cell": {"a": 5.914}, "sites": [["Pt", "4a", 0, 0, 0], ["Ga", "4c", 0.25, 0.25, 0.25], ["Al", "4d", 0.75, 0.75, 0.75]], "relaxed_in": "r²SCAN", "starting_structure": "a calculated one from the Alexandria database"}, "ground_state": {"method": "r²SCAN", "program": "our DFT code", "energy_above_hull_meV_per_atom": 8, "magnetic_order": "none"}, "run_times": {"this_property": ["Our DFT code, r²SCAN single point with Bader charges (3 atoms, 16×16×16 k-mesh): 10 s on 4 vCPUs (AMD EPYC)."]}}